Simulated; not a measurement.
{"step": "cyclo[C(CH)CCCHCH]* → CHC(C)CHCHC*", "face": "NiSi₂(111)", "about": "Part of a network of reactions for the thermal atomic layer deposition of NiSi2 on itself. The slab was cut from the crystal at rev-vdW-DF2's lattice (a = 5.437 Å), and is 10.9 Å thick, with its lowest 50% of atoms held and Si outermost. In rev-vdW-DF2 it had the lowest surface energy of 18 endings of 9 low-index faces that aren't polar, each in its smallest cell, at chemical potentials midway between those of the film's equilibria with its two neighbouring solids. In rev-vdW-DF2's tests of this slab with Cl, CO and an adatom, a finer k-mesh than the energies' moved an energy of adsorption by up to 0.02 eV (2.5%), a wider cell (where the site was the same) by 0.009 eV (1.1%), and more held layers by 0.01 eV (1.2%), where the percentages are of those energies' mean size.", "method": "Plane-wave PAW DFT in our DFT code. rev-vdW-DF2 made the structures and vibrations, from starts that learned potentials proposed, and r²SCAN+rVV10, optB88-vdW and RPBE are single points on those structures. optB88-vdW is close kin to rev-vdW-DF2, so their agreement shows little, and RPBE has no dispersion, so it binds large fragments too weakly. A star marks what is adsorbed. Each fragment is alone in its cell on a clean face, where a film that grows is crowded and rough. Energies are electronic, with no zero-point energy unless they say so. The slab is Ni36Si72, with its lowest 54 atoms held, in a cell of 1.15 nm² by 27.5 Å, with a dipole correction. Its k-mesh is 2×2 shifted for structures and 3×3 shifted for energies, which are extrapolated from a Gaussian smearing of 0.2 eV. Each energy had a search for lower electronic states. rev-vdW-DF2's also tested for a magnet, and the other methods have spin only where it found one. Wavenumbers are with the slab held still, so by the reduced mass the stretch of a bond to one of its atoms is too low, by up to about half where that atom is much the lighter. Reactants and products are each at their lowest found, and apart, from runs that aren't among those timed here. Atoms count as bonded within 1.22 times the sum of their covalent radii plus 0.1 Å, and hollows of different stacking aren't told apart.", "search": "The learned potential PET-MAD began 18 scans and 40 guesses with the bonds half made, and refined the lowest, which it also tried at 24 other places. Another learned potential climbed from 32 copies of the lowest tops. DFT tried 2 of the lowest paths, and a lower one may exist. Moves between sites and conformers are taken to be faster than the step. One calculator jumped between all these structures, which is the likely cause of any warning on its trajectory's energy.", "known_errors": ["Against 15 barriers of small molecules on Ru, Rh, Ir and NiAl, derived from measurements (three are those of functionals that match molecular beams, one of them RPBE), the mean absolute error was 0.41 eV (46% of the mean size) in rev-vdW-DF2, 0.50 (55%) in r²SCAN+rVV10, 0.35 (39%) in optB88-vdW and 0.16 (18%) in RPBE. On average rev-vdW-DF2 put the 7 from the gas 0.56 eV (77%) too low, the 5 splittings on the surface 0.29 eV (31%) too low and the 3 recombinations 0.28 eV (22%) too high. In rev-vdW-DF2, 29 differences between them of over 0.2 eV (0.87 on average) were 58% off, and 86% had the right sign. So rev-vdW-DF2 missed our pass mark (0.2 eV and 25%, with differences under 50% off and 85% right in sign). RPBE met it. Trends between faces are barely tested. No measured case had a halogen, a precursor or a large ligand, or was on Mo or a silicide.", "A random 162 steps were searched again on PET-MAD alone, about three times as hard and from another seed. In rev-vdW-DF2 its top was over 0.1 eV lower (about 14% of a typical barrier) in 24, and that much higher in 11. Only 10 of the lower ones were converged saddles that lead to the products, and those were at most 0.5 eV lower.", "As a test of the program alone, VASP made r²SCAN+rVV10 single points on the same structures for 1099 steps of smaller fragments without spin. Its barriers differed from our DFT code's by a mean 0.004 eV (0.6% of their mean size), and by at most 0.03."], "outcome": "The top is a saddle that was converged on DFT's forces, with a negative curvature along its mode. DFT relaxations from its two sides gave the structures before and after it. Those could stop at 0.05 eV/Å, so either may be a shelf and no true minimum.", "top_above_the_reactants_eV": {"rev-vdW-DF2": 1.79, "r²SCAN+rVV10": 1.91, "optB88-vdW": 1.72, "RPBE": 1.81, "range": "0.19 eV, 11% of their mean size (0.19 eV without RPBE)"}, "reaction_energy_eV": {"rev-vdW-DF2": 0.74, "r²SCAN+rVV10": 0.88, "optB88-vdW": 0.6, "RPBE": 0.73, "range": "0.28 eV, 38% of their mean size (0.28 eV without RPBE)", "signs": "agree"}, "rates": {"about": "By transition-state theory, at kT/h over the highest in free energy of the top and the two sides, with no tunnelling, diffusion or count of equivalent paths. Where two fragments meet, a constant is per site, and is to be multiplied by both coverages. The adsorbate's atoms vibrate harmonically on a rigid slab, with imaginary modes and those under 50 cm⁻¹ raised to that, which understates the entropy of what is loosely bound.", "°C": [200, 300, 400], "forward": {"rev-vdW-DF2_zero_point_change_to_the_top_eV": -0.06, "rev-vdW-DF2_prefactor_over_the_top_at_300_°C_per_s": "1.1e+13", "log10_rate_constant_per_s": {"rev-vdW-DF2": [-5.4, -2.1, 0.2], "r²SCAN+rVV10": [-6.7, -3.2, -0.7], "optB88-vdW": [-4.7, -1.5, 0.7], "RPBE": [-5.6, -2.3, 0.0], "range": [2.0, 1.7, 1.4], "range_without_RPBE": [2.0, 1.7, 1.4]}}, "backward": {"rev-vdW-DF2_zero_point_change_to_the_top_eV": -0.03, "rev-vdW-DF2_prefactor_over_the_top_at_300_°C_per_s": "3.5e+12", "log10_rate_constant_per_s": {"rev-vdW-DF2": [1.7, 3.6, 5.0], "r²SCAN+rVV10": [1.9, 3.8, 5.1], "optB88-vdW": [0.9, 2.9, 4.4], "RPBE": [1.4, 3.4, 4.8], "range": [1.0, 0.9, 0.7], "range_without_RPBE": [1.0, 0.9, 0.7]}}}, "in_rev-vdW-DF2": {"apart": {"cyclo[C(CH)CCCHCH]*": "C to 1 Ni and 1 Si (×3); C to 1 Si", "CHC(C)CHCHC*": "C to 1 Ni and 2 Si; C to 1 Ni and 1 Si; C to 1 Si"}, "along_the_path": {"before": {"eV_against_the_top_on_the_structures_mesh": -1.67, "parting_C4–C5_Å": 1.5, "bonded": "C to 1 Si (×4); C to 1 Ni and 1 Si"}, "top": {"eV_against_the_top_on_the_structures_mesh": 0.0, "parting_C4–C5_Å": 2.47, "bonded": "C to 1 Si (×2); C to 1 Ni and 1 Si (×2)"}, "after": {"eV_against_the_top_on_the_structures_mesh": -0.45, "parting_C4–C5_Å": 2.9, "bonded": "C to 1 Si (×2); C to 2 Ni and 2 Si; C to 1 Ni and 1 Si"}}, "at_the_top": {"bonds_to_the_slab_Å": {"C1–Si(s)": [1.86], "C4–Si(s)": [1.76], "C4–Ni(s)": [2.01], "C5–Si(s)": [1.8], "C5–Ni(s)": [2.04], "C8–Si(s)": [1.99]}, "own_bonds_Å": {"C1–H2": 1.1, "C1–C3": 1.41, "C3–C4": 1.41, "C5–C6": 1.34, "C6–H7": 1.1, "C3–C8": 1.51, "C6–C8": 1.5, "C8–H9": 1.1}, "bader_charge_e": -3.14, "bader_charges_e": {"C1": -0.76, "H2": 0.04, "C3": 0.01, "C4": -1.06, "C5": -0.97, "C6": -0.0, "H7": 0.06, "C8": -0.5, "H9": 0.04}, "work_function_eV": {"clean": 4.74, "with_it": 4.45}, "d_band_centre_of_the_bonded_atoms_when_clean_eV": -2.67, "largest_move_of_a_slab_atom_Å": 0.37, "wavenumbers_cm-1": "106 200 216 312 313 385 390 439 455 586 616 661 722 744 774 907 961 1009 1107 1182 1228 1263 1373 1551 3018 3021 3035", "structure_Å": "C1 0.00 0.00 1.62; H2 0.76 -0.44 2.28; C3 -0.16 1.40 1.63; C4 -1.10 2.09 0.85; C5 -0.07 4.31 1.19; C6 0.70 3.72 2.12; H7 1.13 4.28 2.96; C8 1.04 2.28 1.94; H9 1.76 1.84 2.64; Si(s) -0.54 -0.94 0.11; Ni(s) -0.42 3.34 -0.57; Si(s) -2.71 2.20 0.14; Si(s) -0.44 5.73 0.14; Si(s) 1.64 2.28 0.04"}}, "doubts": ["Some of these results are doubtful; see the notes after them."], "notes_on_the_results": {"doubts": ["CHC(C)CHCHC* moves an atom of the slab by 0.88 Å, so it doesn't simply lie on the face as that was cut.", "On a rigid slab the saddle has no imaginary mode, so its lowest one is left out of the rates."]}, "run_times": ["a search for a fragment's poses with the learned potential PET-MAD (117 atoms): 819 s on 16 vCPUs (AMD EPYC).", "a search for a step's saddles with the learned potential PET-MAD (117 atoms): 802 s on 16 vCPUs (AMD EPYC).", "rev-vdW-DF2 search for a saddle and its ends in our DFT code, with the learned potential PET-MAD choosing the steps, 2 runs (117 atoms): 458 to 2,067 s each on 16 vCPUs (AMD EPYC, Intel Xeon).", "rev-vdW-DF2 relaxation of a slab in our DFT code (108 atoms): 33 s on 16 vCPUs (AMD EPYC).", "rev-vdW-DF2 single point on a slab in our DFT code, with a search for lower electronic states, 3 runs (108 to 117 atoms): 26 to 305 s each on 16 vCPUs (AMD EPYC).", "r²SCAN+rVV10 single point on a slab in our DFT code, with a search for lower electronic states, 2 runs (108 to 117 atoms): 128 to 181 s each on 16 vCPUs (AMD EPYC).", "optB88-vdW single point on a slab in our DFT code, with a search for lower electronic states, 2 runs (108 to 117 atoms): 47 to 64 s each on 16 vCPUs (AMD EPYC).", "RPBE single point on a slab in our DFT code, with a search for lower electronic states, 2 runs (108 to 117 atoms): 39 to 45 s each on 16 vCPUs (AMD EPYC).", "searches for saddles and their ends with a learned potential, and not DFT (117 atoms): 16 s on one shared H100.", "rev-vdW-DF2 force constants of an adsorbate by finite differences in our DFT code, 2 runs (117 atoms): 476 to 503 s each on 16 vCPUs (AMD EPYC)."]}